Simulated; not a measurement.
{"formula": "Ta5N6", "space_group": "P6_3/mcm", "property": "dilute substitutional solute", "of": {"solute": "Cu"}, "method": {"name": "r²SCAN supercell, relaxed in a fixed cell and corrected for its strain", "program": "dft", "known_error": "In pure non-magnetic metals, plain r²SCAN missed 22 measured heats of solution by 0.13 eV on average and up to 0.5, 32 changes of volume by 0.6 Å³ and up to 3.8, with transition metals' the worst, and 18 bindings with a vacancy by 0.07 eV and up to 0.2, and all three heats at saturation were 0.3 to 0.7 eV too high; no compound was checked."}, "notes": ["One atom of Cu took the place of one of Ta or N in a supercell of 88 atoms that repeats every 10.4 Å, and the atoms were relaxed in the fixed cell. Each of three unlike sites was calculated.", "An element's sites are numbered in the order in which the structure lists them.", "The values leave out spin–orbit coupling."], "structure": {"cell": {"a": 5.185, "c": 10.421}, "sites": [["Ta", "4d", "1/3", "2/3", 0], ["Ta", "6g", 0.3241, 0, 0.25], ["N", "12k", 0.3414, 0, 0.6214]], "relaxed_in": "r²SCAN", "starting_structure": "a measured one from the Crystallography Open Database"}, "values": {"replaces": "Ta", "site": ["Ta", "4d", "1/3", "2/3", 0], "heat_of_solution_from_its_element_eV": -0.1, "chemical_potential_of_the_replaced_atom_for_that_heat_from_its_element_eV": -1.7, "heat_of_solution_at_saturation_eV": -0.1, "change_of_volume_Å3_per_solute_atom": -0.8}, "ground_state": {"method": "r²SCAN", "program": "dft", "energy_above_hull_meV_per_atom": 18, "magnetic_order": "none"}, "notes_on_the_results": {"notes": ["Its heat of solution on Ta1 is −0.10 eV, counted from fcc Cu (space group Fm-3m), so dissolving it gives off heat. By these energies the host can't form from its gas at 1000 K and 1 bar, so that is in the growth that needs the least of it, with a chemical potential, counted from the element at 0 K, of −1.70 eV for Ta, in equilibrium with solid TaN from the Materials Project and solid Ta₃N₅ from the Materials Project. The heat would be 1.82 eV on Ta2 and 2.64 eV on N. None of the compounds of Cu that were calculated would form first in that growth, so the heat at saturation is the same. With little or no cost even then, it may dissolve far beyond the dilute limit, or form a compound that isn't listed.", "With the Cu on Ta1, relaxing moves the nearest atoms: 6 N by 0.06 Å outwards. The Cu stays on the site, and as nearest neighbours has 6 N at 2.18 Å. By the cell's stress and the host's bulk modulus, each atom of Cu would shrink the crystal by 0.8 Å³, or 7% of a mean atom's volume. The Cu has next to no moment.", "On Ta2 the Cu would change the volume by +1.2 Å³, ends 0.58 Å off the site, and has 3 N at 1.97 to 2.20 Å. On N it would change the volume by +2.7 Å³, ends 1.51 Å off the site, and has 4 N at 2.16 to 2.45 Å and 2 Ta at 2.59 Å.", "No site between the atoms was calculated. Each cell was relaxed again after the Cu had been pushed 0.3 Å off its place, so that no symmetry could hold it. That lowered the cell's energy by 0.09 eV for the lone Cu on Ta2, and the results above are for that form. A lower form may still have been missed. Zero-point motion and the entropy of vibrations are left out."]}, "run_times": {"this_property": ["Choice of a supercell: 2 s on 16 vCPUs (Intel Xeon).", "r²SCAN single point, 3 runs: from 8 s (22 atoms, 864 k-points) to 5.1 min (88 atoms, 6×6×6 k-mesh) on 16 vCPUs, summing to 7.3 min.", "r²SCAN single point, 4 runs: from 18 s (22 atoms, 864 k-points) to 9.0 min (88 atoms, 3×3×3 k-mesh, spin-polarised) on 4 vCPUs, summing to 13 min.", "r²SCAN single point, 2 runs (88 atoms, 6×6×6 k-mesh): 7 to 11 s each on one H100 GPU.", "r²SCAN relaxation in a fixed cell, 4 runs (88 atoms, 3×3×3 k-mesh): from 4 s (5 steps) to 8 s (13 steps) on one H100 GPU, summing to 23 s.", "r²SCAN relaxation in a fixed cell, 2 runs (88 atoms, 3×3×3 k-mesh): 63 s (5 steps) and 2.0 min (7 steps) on 16 vCPUs (AMD EPYC).", "r²SCAN relaxation in a fixed cell, 4 runs (88 atoms, 3×3×3 k-mesh): from 90 s (5 steps) to 2.8 min (7 steps) on 16 vCPUs (AMD EPYC), summing to 9.3 min.", "r²SCAN single point, 2 runs (88 atoms): 2.8 min (3×3×3 k-mesh, spin-polarised) and 7.3 min (6×6×6 k-mesh) on 16 vCPUs (AMD EPYC).", "Together these used 8.8 vCPU-hours and 42 s of an H100.", "Its runs, timed or not, include those on the perfect crystal, but not any shared ones behind its elements' energies and its competing phases."]}}